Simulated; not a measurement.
{"formula": "NbVO4", "space_group": "P2/c", "property": "orbital make-up of the electronic states", "method": {"name": "r²SCAN+U (U = 1 eV on V), with Löwdin's projections of the states", "program": "our DFT code", "known_error": "In our tests on eleven compounds of Cr to Ni, VASP's U, which acts on other orbitals than our DFT code's, gave the d states 1 to 9 points more of the valence edge, in one made the lowest empty state another band's, and moved the d states' centre up by up to 0.4 eV and the anion's p down by up to 0.6 in the five where those were compared, while another choice of orbitals often changes a share by 10 to 60% of itself."}, "notes": ["Our DFT code projects the states on free atoms' orbitals, made orthogonal by Löwdin's method, and our own script averages over energy, so counts and shares are approximate.", "A shell's centre is the mean energy of the middle 80% of its filled states, over all its element's atoms, and its marks are the means around their 10% and 90% points. Its count includes its share of the bonds, so a formally empty shell has one too.", "What a shell has below the lowest energy that is counted, as in the 2s bands of N, O and F, is left out, so its count can be short.", "Energies are from the valence-band top, and states are counted down to −12 eV. A shell may have gaps between its marks, so its centre is a mean and needn't be a level. Weight in a distant band can pull a mark far out, and the centre too.", "The U lowers the filled states of the shell that it acts on and raises the empty ones, so these figures depend on its size.", "The shares of the highest filled and the lowest empty state are means over any states that are degenerate with them. Those within 0.3 eV can differ, since a flatter band nearby can outweigh that state.", "The rest of the states lies in shells that aren't named, such as most elements' outer s, or in no orbital, as between the atoms. Most metals' empty p shells aren't projected on, so their neighbours' counts and shares take in part of that weight.", "The remaining notes are on the crystal's structure and ground state.", "In our tests on oxides, the gap in r²SCAN with a U missed measured ones by 0.5 eV on average, and was about as often too wide as too narrow.", "r²SCAN+U can choose the wrong magnetic order, or give one to a crystal that really has none."], "caution": "The crystal's structure or ground state is in some doubt; see the notes after the results.", "values": {"filled_shells": {"Nb 4d": {"electrons_per_atom": 2.5, "centre_eV": -5.34, "lower_mark_eV": -6.6, "upper_mark_eV": -2.7}, "V 3d": {"electrons_per_atom": 3.1, "centre_eV": -2.19, "lower_mark_eV": -5.9, "upper_mark_eV": -0.1}, "O 2p": {"electrons_per_atom": 4.9, "centre_eV": -4.1, "lower_mark_eV": -6.3, "upper_mark_eV": -2.3}}, "shares_within_0.3_eV_of_the_valence_band_top_percent": {"V 3d": 76, "O 2p": 18, "Nb 4d": 5, "the rest": 2}, "shares_within_0.3_eV_of_the_conduction_band_bottom_percent": {"V 3d": 73, "Nb 4d": 17, "O 2p": 8, "the rest": 2}, "shares_of_the_highest_filled_state_percent": {"V 3d": 70, "O 2p": 26, "Nb 4d": 2, "the rest": 2}, "shares_of_the_lowest_empty_state_percent": {"V 3d": 72, "Nb 4d": 19, "O 2p": 8, "the rest": 2}}, "structure": {"cell": {"a": 4.655, "b": 5.588, "c": 5.044, "beta": 91.82}, "sites": [["Nb", "2e", 0, 0.1814, 0.25], ["V", "2f", 0.5, 0.6566, 0.25], ["O", "4g", 0.2245, 0.1164, 0.5816], ["O", "4g", 0.2696, 0.3831, 0.0891]], "relaxed_in": "r²SCAN+U (U = 1 eV on V)", "starting_structure": "a calculated one from the Open Quantum Materials Database"}, "ground_state": {"method": "r²SCAN+U", "program": "our DFT code", "energy_above_hull_meV_per_atom": 0, "magnetic_order": "antiferromagnetic"}, "notes_on_the_results": {"notes": ["The remaining notes are on the crystal's structure and ground state.", "The electrons with a U may settle in several states, and this is the lowest that a search found in this cell."]}, "run_times": {"this_property": ["Our DFT code, r²SCAN+U single point with density of states (24 atoms, 75 k-points, 660-point k-mesh for the density of states, spin-polarised): 63 s on 16 vCPUs (AMD EPYC)."]}}